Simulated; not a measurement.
{"formula": "CaAu2Ga6", "space_group": "P4/mmm", "property": "plasma frequency and Fermi velocity", "method": {"name": "r²SCAN", "program": "The DFT code and BoltzTraP2 26.3.1", "known_error": "In our tests on 28 metals, its plasma frequencies missed the measured ones by 13% in the median and were mostly too high, most of all in the magnets Fe and FeSn, at 1.7 and 2.6 times the measured."}, "notes": ["BoltzTraP2 interpolated the bands from 1887 irreducible k-points. The sums over the Fermi surface are at 300 K, without spin–orbit coupling. The plasma frequency is Drude's, unscreened. All electrons are taken to have one mean free path λ, which isn't calculated. Correlations that make electrons heavier are left out."], "structure": {"cell": {"a": 4.071, "c": 10.384}, "sites": [["Ca", "1a", 0, 0, 0], ["Au", "2h", 0.5, 0.5, 0.1306], ["Ga", "1b", 0, 0, 0.5], ["Ga", "1d", 0.5, 0.5, 0.5], ["Ga", "4i", 0, 0.5, 0.2973]], "relaxed_in": "r²SCAN", "starting_structure": "a calculated one from the Alexandria database"}, "values": {"plasma_frequency_eV": 7.35, "rms_fermi_velocity_1e5_m_per_s": 9.68, "resistivity_times_mean_free_path_1e-16_ohm_m2": 9.81, "lowest_plasma_frequency_eV": 4.57, "highest_plasma_frequency_eV": 8.4, "resistivity_times_mean_free_path_along_best_axis_1e-16_ohm_m2": 7.73, "resistivity_times_mean_free_path_along_worst_axis_1e-16_ohm_m2": 21.3}, "ground_state": {"method": "r²SCAN", "program": "dft", "energy_above_hull_meV_per_atom": 153, "magnetic_order": "none"}, "notes_on_the_results": {"notes": ["The plasma frequency is 8.40 eV in the ab plane and 4.57 along c, with a root mean square of 7.35. On their own k-mesh, these sums have 0.42 states per eV and atom at the Fermi level.", "The resistivity times λ is 7.73 × 10⁻¹⁶ Ω m² in the ab plane and 21.3 along c, with a harmonic mean of 9.81."]}, "run_times": {"this_property": ["r²SCAN single point with band energies (9 atoms, 256 k-points, bands at 50 k-points): 26 s on 4 vCPUs (Intel Xeon).", "r²SCAN single point with band energies, 9 runs (9 atoms, 256 k-points): from 5 s (bands at 126 k-points) to 37 s (bands at 943 k-points) on 16 vCPUs, summing to 2.3 min.", "BoltzTraP2, band interpolation and Boltzmann transport, 5 runs (9 atoms, 7 bands): from 11 s (126 irreducible k-points) to 47 s (1,887 irreducible k-points) on 4 vCPUs (AMD EPYC), summing to 1.8 min.", "Together these used 45 vCPU-minutes."]}}